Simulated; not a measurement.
{"formula": "Zr2PtGe2", "space_group": "P4/mbm", "property": "Bader charges", "method": {"name": "r²SCAN, with Bader's analysis of the density", "program": "our DFT code", "known_error": "In our tests on over 100 crystals, our DFT code's and VASP's mean charges of an element differed by 0.01 e in the median, and by about 0.3 e at most, in perchlorates, where our DFT code's match a calculation with all the electrons."}, "notes": ["A Bader charge is not an oxidation state: in a salt it's usually smaller, and in an alloy it also counts how the atoms share the space.", "Our own script averages the atoms' charges, and gives any maximum of the density on a bond between two like atoms of a non-metal or metalloid to those atoms.", "Electrons between the atoms, as in an electride, count as an atom's unless the density has a maximum there.", "The values leave out spin–orbit coupling."], "structure": {"cell": {"a": 6.565, "c": 4.127}, "sites": [["Zr", "4g", 0.1718, 0.6718, 0], ["Pt", "2b", 0, 0, 0.5], ["Ge", "4h", 0.3667, 0.8667, 0.5]], "relaxed_in": "r²SCAN", "starting_structure": "a calculated one from the Open Quantum Materials Database"}, "values": {"mean_charges_e": {"Zr": 1.49, "Pt": -1.37, "Ge": -0.8}, "mean_basin_volumes_Å3": {"Zr": 14.7, "Pt": 23.6, "Ge": 17.9}}, "ground_state": {"method": "r²SCAN", "program": "our DFT code", "energy_above_hull_meV_per_atom": 129, "magnetic_order": "none"}, "run_times": {"this_property": ["Our DFT code, r²SCAN single point with Bader charges (10 atoms, 504 k-points): 26 s on 4 vCPUs (Intel Xeon)."]}}